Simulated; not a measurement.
{"reaction": "Cu(hfac)(PEt3) → Cu(hfac) + PEt3", "what": "Loss of PEt3 from (hexafluoroacetylacetonato)(triethylphosphine)copper as a neutral molecule, in the gas", "ligands": {"hfac": "hexafluoroacetylacetonato", "PEt3": "triethylphosphine"}, "about": "Each species is calculated as one uncharged molecule in vacuum, in its lowest form found, whatever its form in a real solid, liquid or vapour. Molecules are chosen to fill series, and some have never been made.", "series": ["Loss of L from Cu(hfac)L as a neutral molecule, in the gas", "Loss of PEt3 from Cu(PEt3)Z as a neutral molecule, in the gas"], "method": {"program": "The DFT code, in Gaussian basis sets, with all electrons and scalar relativity (X2C).", "structures": "Shapes, conformers and spins were searched with the learned potential OrbMol-v2. The lowest few of each spin were then relaxed in PBE0-D3(BJ), which also gave the harmonic vibrations. That used x2c-TZVPPall on C and H, and the energies' basis on other atoms.", "energies": "Single points on those structures, each with a search for lower electronic states, in x2c-TZVPPall (quadruple zeta from K on) with added diffuse functions, and with no counterpoise correction. Open shells are unrestricted, and so is a singlet where that lowers it. Each species has the spin that is lowest in ωB97M-V, which is the main method. ωB97M(2) is a double hybrid. Its second-order term can fail badly for a partly filled d shell, above all in the first row.", "thermal_terms": "An ideal gas at 1 bar, of rigid rotors with PBE0-D3(BJ)'s unscaled harmonic vibrations. The entropy of modes under about 100 cm⁻¹ is damped by Grimme's formula. Only one conformer counts, so entropies and free energies of floppy molecules are rough. All the methods share these terms, and the spin–orbit shift.", "charges_and_bond_orders": "Intrinsic charges and spin populations come from the DFT code's own form of intrinsic atomic orbitals, and bond orders are Wiberg–Mayer indices in similar orbitals.", "spin_orbit_coupling": "Only degenerate radicals' first-order lowering is counted, from their PBE0 orbitals, or for a free atom from the DFT code's built-in PBE atom."}, "check_against_measurements": "On 25 measured binding enthalpies of neutral ligands (mostly CO on transition metals, and amines and ethers on group 13), ωB97M-V is off by a mean of 13 kJ/mol (12%), and misses the marks that were set beforehand. Its changes between like molecules are 52% off, and 23 of the 27 clear ones have the right sign. The other methods' mean errors are PBE0-D3(BJ) 14% (a miss), r²SCAN-D4 17% (a miss), ωB97M(2) 27% (a miss), CCSD(T) 9.9% on 18. CCSD(T)'s leaves out 2 cases with a free Cu atom or opposed spins, withheld by a rule made after this check showed that such values can be far off.", "check_of_the_search": "Of 139 random reactions that were searched again, with 2.5 times the effort and other random starts, 0 of 263 species and 2 of 32 saddles came out over 4 kJ/mol lower. The largest fall in a barrier was 41 kJ/mol (13%). The reaction enthalpies moved by a mean of 0.1 kJ/mol (0.04%). That leaves out 1 whose repeat hadn't ended.", "products_less_reactants": {"enthalpy_at_298_K_kJ_per_mol": {"ωB97M-V": 196.9, "PBE0-D3(BJ)": 210.0, "r²SCAN-D4": 231.4, "ωB97M(2)": 219.6}, "agreement": "The 4 values agree on its sign. They span 34 kJ/mol, or 17% of ωB97M-V's.", "its_parts_kJ_per_mol": {"ωB97M-V electronic energy": 204.1, "spin–orbit shift": 0.0, "PBE0-D3(BJ) zero-point energy": -4.5, "heating to 298 K": -2.6}, "PBE0-D3(BJ)_entropy_at_298_K_J_per_mol_K": 162, "ωB97M-V_Gibbs_energy_at_1_bar_kJ_per_mol": {"298 K": 149, "500 K": 112, "700 K": 75}, "D3(BJ)_dispersion's_part_of_PBE0's_value_kJ_per_mol": 19.7}, "the_broken_bond_in_PBE0-D3(BJ)": {"ligand": "PEt3", "distances_Å": {"Cu–P": 2.136}, "bond_order": 0.56, "relaxed_force_constant_N_per_m": 170, "ligand's_intrinsic_charge_e": 0.22, "ligand's_Bader_charge_e": 0.27, "electronic_energy_to_part_the_unrelaxed_fragments_kJ_per_mol": 238, "their_relaxation_afterwards_kJ_per_mol": {"the rest": -16, "the ligand": -6}}, "ceilings_on_the_rate": {"method": "A rough ceiling, as no path was searched: the equilibrium constant, times the rate at which the two products would rejoin if every collision of hard spheres 5 Å across did so, and at most kT/h. A barrier to rejoining, a change of spin or the need to line up makes the real rate lower, perhaps by powers of ten. It's the forward rate alone, in the high-pressure limit, so a small molecule at a reactor's pressure can be far slower, and a surface far faster. The rates aren't checked against measurements, and an error of 10 kJ/mol changes one 8-fold at 300 °C. The methods share their entropies, whose error can be tenfold too, and isn't in the spread.", "200 °C": {"log10_of_the_rate_per_s": {"ωB97M-V": -3.3, "PBE0-D3(BJ)": -4.7, "r²SCAN-D4": -7.1, "ωB97M(2)": -5.8}, "spread_across_methods_in_powers_of_ten": 3.8, "in_ωB97M-V": {"set_by": "the products' parting", "ΔH_kJ_per_mol": 194, "log10_of_the_prefactor_of_exp(−ΔH/RT)_per_s": 18.2}}, "300 °C": {"log10_of_the_rate_per_s": {"ωB97M-V": 0.6, "PBE0-D3(BJ)": -0.6, "r²SCAN-D4": -2.5, "ωB97M(2)": -1.5}, "spread_across_methods_in_powers_of_ten": 3.1, "in_ωB97M-V": {"set_by": "the products' parting", "ΔH_kJ_per_mol": 193, "log10_of_the_prefactor_of_exp(−ΔH/RT)_per_s": 18.2}}, "400 °C": {"log10_of_the_rate_per_s": {"ωB97M-V": 3.3, "PBE0-D3(BJ)": 2.3, "r²SCAN-D4": 0.6, "ωB97M(2)": 1.6}, "spread_across_methods_in_powers_of_ten": 2.7, "in_ωB97M-V": {"set_by": "the products' parting", "ΔH_kJ_per_mol": 191, "log10_of_the_prefactor_of_exp(−ΔH/RT)_per_s": 18.1}}}, "species": [{"species": "Cu(hfac)(PEt3)", "name": "(hexafluoroacetylacetonato)(triethylphosphine)copper", "formula": "C11H16CuF6O2P", "spin": "singlet", "starts_relaxed": {"by the learned potential": 56, "by DFT, until clearly higher": 2}, "in_PBE0-D3(BJ)": {"bonds_to_the_centre": [{"ligand": "hfac", "count": 1, "binds": "by 2 of its 2 possible donor atoms", "distances_Å": {"Cu–O": [1.966, 2.006]}, "sum_of_those_bonds'_orders": 0.37, "ligand's_intrinsic_charge_e": -0.82}, {"ligand": "PEt3", "count": 1, "distances_Å": {"Cu–P": 2.136}, "bond_order": 0.56, "relaxed_force_constant_N_per_m": 170, "ligand's_intrinsic_charge_e": 0.22}], "angles_degrees": {"O–Cu–O": [92], "O–Cu–P": [128, 140]}, "centre's_charge_e": {"intrinsic": 0.6, "Bader": 0.53}, "dipole_moment_D": 7.21, "highest_filled_level_eV": -6.44, "orbital_gap_eV": 4.51, "zero_point_energy_kJ_per_mol": 703.0, "entropy_at_298_K_J_per_mol_K": 722, "strongest_harmonic_infrared_bands_[cm⁻¹,km/mol]": [[1187, 474], [1230, 503], [1280, 434], [1590, 253], [1706, 455]], "atoms_Å": "Cu 0.000 0.000 0.000; F 3.247 -2.639 3.243; C 2.652 -1.464 3.025; F 1.916 -1.178 4.102; F 3.609 -0.538 2.928; C 1.772 -1.453 1.762; O 1.214 -0.357 1.557; C 1.693 -2.623 1.006; C 0.923 -2.708 -0.152; C 0.905 -4.046 -0.914; F -0.342 -4.516 -0.990; F 1.353 -3.873 -2.159; F 1.658 -4.989 -0.341; O 0.218 -1.829 -0.689; H 2.245 -3.490 1.328; C -0.049 1.984 -3.101; C -0.272 2.790 -1.831; P -1.026 1.812 -0.479; C -2.770 1.636 -1.008; C -3.592 0.774 -0.064; C -1.126 3.013 0.900; C 0.223 3.273 1.553; H -0.988 1.622 -3.521; H 0.439 2.593 -3.864; H 0.582 1.115 -2.908; H -0.907 3.661 -2.019; H 0.680 3.165 -1.450; H -2.749 1.185 -2.003; H -3.202 2.635 -1.114; H -3.163 -0.226 0.023; H -4.616 0.670 -0.427; H -3.641 1.203 0.938; H -1.577 3.938 0.526; H -1.820 2.590 1.630; H 0.116 3.954 2.399; H 0.667 2.345 1.917; H 0.928 3.728 0.855"}}, {"species": "Cu(hfac)", "name": "(hexafluoroacetylacetonato)copper", "formula": "C5HCuF6O2", "spin": "singlet", "spins_tried": ["singlet", "triplet"], "starts_relaxed": {"by the learned potential": 30, "by DFT, until clearly higher": 4}, "in_PBE0-D3(BJ)": {"bonds_to_the_centre": [{"ligand": "hfac", "count": 1, "binds": "by 2 of its 2 possible donor atoms", "distances_Å": {"Cu–O": [1.897, 1.897]}, "sum_of_those_bonds'_orders": 0.55, "ligand's_intrinsic_charge_e": -0.76}], "angles_degrees": {"O–Cu–O": [110]}, "centre's_charge_e": {"intrinsic": 0.76, "Bader": 0.74}, "dipole_moment_D": 2.57, "highest_filled_level_eV": -7.0, "orbital_gap_eV": 4.3, "zero_point_energy_kJ_per_mol": 176.5, "entropy_at_298_K_J_per_mol_K": 475, "strongest_harmonic_infrared_bands_[cm⁻¹,km/mol]": [[1197, 508], [1225, 279], [1237, 415], [1288, 374], [1522, 434]], "atoms_Å": "Cu 0.000 0.000 0.000; F -2.976 2.127 3.443; C -1.777 1.558 3.316; F -1.729 0.519 4.149; F -0.861 2.445 3.707; C -1.475 1.092 1.879; O -0.338 0.563 1.779; C -2.459 1.305 0.907; C -2.400 0.966 -0.449; C -3.621 1.309 -1.325; F -4.114 0.197 -1.870; F -3.256 2.127 -2.312; F -4.604 1.901 -0.646; O -1.486 0.406 -1.107; H -3.364 1.785 1.241"}}, {"species": "PEt3", "name": "triethylphosphine", "formula": "C6H15P", "smiles": "CCP(CC)CC", "spin": "singlet"}], "run_times": ["search over shapes, conformers and spins, with the learned potential OrbMol-v2, 3 runs (15 to 37 atoms): 41 to 626 s each on 4 vCPUs (AMD EPYC).", "PBE0-D3(BJ) relaxations and vibrations, in the DFT code (37 atoms): 1,110 s on 16 vCPUs (AMD EPYC).", "single points in four functionals, with PBE0's charges and bond orders, in the DFT code (37 atoms): 399 s on 16 vCPUs (AMD EPYC).", "PBE0-D3(BJ) relaxations and vibrations, in the DFT code, 2 runs (15 to 22 atoms): 71 to 491 s each on 8 vCPUs (AMD EPYC).", "single points in four functionals, with PBE0's charges and bond orders, in the DFT code, 2 runs (15 to 22 atoms): 69 to 517 s each on 8 vCPUs (AMD EPYC).", "PBE0-D3(BJ) single points of the two unrelaxed fragments, in the DFT code (15 atoms): 42 s on 16 vCPUs (AMD EPYC)."]}